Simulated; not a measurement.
{"formula": "Fr2AgBiI6", "space_group": "Fm-3m", "property": "refractive index and optical absorption", "method": {"name": "r²SCAN with spin–orbit coupling, by independent particles, with the shift that would give HSE06's gap without the coupling, and without excitons, local fields or phonons", "program": "dft", "known_error": "In our tests it missed 15 measured gaps of compounds of Tl, Pb or Bi by 0.4 eV on average, mostly too low, and eight refractive indices were 4% too high."}, "notes": ["Each transition is smeared by 0.1 eV, which limits how well an onset is placed.", "The remaining notes are on the crystal's structure and ground state.", "Nearly all the compounds of Fr from which the hull is built are copies of like elements' compounds, so a missing competing phase is likelier than usual.", "r²SCAN+rVV10 puts Cu's and Ag's filled d levels too high, so such a compound's gap is typically 1 to 2 eV too narrow, and can close.", "With spin–orbit coupling a gap in r²SCAN+rVV10 is usually too narrow, so it needn't be nearer the real one than the gap without."], "caution": "Some of these results are doubtful; see the notes after them.", "values": {"refractive_index_at_long_wavelengths": 2.57, "electronic_permittivity": 6.6, "refractive_index_at_589_nm": 4.23, "abbe_number": null, "onset_of_direct_absorption_at_1_per_μm_eV": 1.87, "onset_above_band_gap_eV": 0.71, "onset_of_direct_absorption_at_10_per_μm_eV": 2.03, "direct_absorption_at_589_nm_per_μm": 22, "efficiency_of_an_ideal_solar_cell_0.5_μm_thick_by_direct_absorption_percent": 13.6}, "structure": {"cell": {"a": 12.039}, "sites": [["Fr", "8c", 0.25, 0.25, 0.25], ["Ag", "4a", 0, 0, 0], ["Bi", "4b", 0.5, 0.5, 0.5], ["I", "24e", 0.246, 0, 0]], "relaxed_in": "r²SCAN+rVV10", "starting_structure": "a guess, made by putting other elements into another crystal's structure, with its cell estimated from like compounds, by learned potentials and a fit to DFT's volumes"}, "ground_state": {"method": "r²SCAN+rVV10", "program": "dft", "energy_above_hull_meV_per_atom": 11, "magnetic_order": "none"}, "notes_on_the_results": {"notes": ["Every transition is moved up by 0.44 eV, which without the coupling would make the least direct gap 2.37 eV, as in HSE06. The coupling narrows r²SCAN's least direct gap by 0.51 eV, to 1.42 eV, which the shift makes 1.86 eV. It narrows r²SCAN's band gap by 0.23 eV, and the same change turns the 1.39 eV in HSE06 into 1.16 eV.", "Up to 9 eV, the mean ε₂, smoothed by 0.1 eV, has peaks of 12 at 2.2 eV, 6.0 at 3.6 eV and 5.8 at 7.3 eV.", "Light of 589 nm lies above the direct gap, so the index there is the real part of a complex one, which we haven't tested and which can change fast with the wavelength. The index doesn't rise from 656 nm to 486, where it is 3.51 and 2.39, so it has no Abbe number.", "Sunlight (AM1.5G) offers 41.8 mA/cm² above the band gap of 1.16 eV, of which a film 500 nm thick on a mirror, with no reflection at its front, absorbs 17.5 by direct transitions. With only the radiative loss of a perfect absorber with that gap, a film's efficiency would be 13.6%. With so indirect a gap a real film also absorbs with a phonon's help, as silicon does, and could be far more efficient.", "Without the coupling, by the same functional and shift, absorption would reach 1 per μm at 2.37 eV, which is 0.98 eV above its band gap of 1.39 eV; the index at 589 nm would be 2.92; a film's efficiency would be 7.6%."]}, "run_times": {"this_property": ["r²SCAN single point, 2 runs (10 atoms): 15 s (3×3×3 k-mesh) and 23 s (5×5×5 k-mesh) on 4 vCPUs (Intel Xeon).", "r²SCAN single point with band energies, 3 runs (10 atoms, 3×3×3 k-mesh): from 31 s (bands at 22 k-points) to 39 s (bands at 21 k-points) on 4 vCPUs (Intel Xeon), summing to 1.7 min.", "HSE06 single point with band energies (10 atoms, 3×3×3 k-mesh, bands at 3 k-points): 33 s on 32 vCPUs (Intel Xeon).", "r²SCAN+SOC single point with band energies (10 atoms, 3×3×3 k-mesh, with a search for the band edges over many further k-points): 4.0 min on 16 vCPUs (Intel Xeon).", "r²SCAN+SOC single point with independent-particle optics (10 atoms, 5×5×5 k-mesh, 20×20×20 k-mesh for the optics, 144 empty bands): 61 min on 32 vCPUs (Intel Xeon).", "r²SCAN single point with independent-particle optics (10 atoms, 5×5×5 k-mesh, 20×20×20 k-mesh for the optics, 72 empty bands): 5.0 min on 16 vCPUs (Intel Xeon).", "r²SCAN single point with independent-particle optics (10 atoms, 4×4×4 k-mesh, 72 empty bands, k·p interpolation between the k-points): 8.7 min on 4 vCPUs (Intel Xeon).", "Together these used 36 vCPU-hours."]}}